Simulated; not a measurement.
{"film": "amorphous In–Ga–Zn oxide (In:Ga:Zn = 2:3:1)", "defect": "one N in place of an O", "series": "N atoms in place of O in amorphous In–Ga–Zn oxide (In:Ga:Zn = 2:3:1), from site to site", "method": "Plane-wave PAW DFT in our DFT code, at the one k-point (¼, ¼, ¼) and at the film's own fixed lattice. r²SCAN found the structures, with the middle of a smooth cutoff at 330 eV in the searches and then at 540 eV. HSE06, DD-PBE0 and HISS are single points at those structures, at 510 eV. DD-PBE0 has 1/ε∞ = 0.282 of exact exchange, by the film's calculated ε∞, and HISS is a double range-separated hybrid. An even number of electrons was relaxed without spin, and then tested for a lower magnetic state in r²SCAN, but not in the hybrids. \"HSE06, relaxed\" is no single point, but has each structure converged again in HSE06. At each charge DFT relaxed starting structures about the site. Where a first round of those gave a form of the wanted sort, with an even number of electrons, a learned potential proposed more. The lowest form of that sort was taken, which needn't be the lowest in the cell. Where hops were searched, it then settled, step by step, into any lower minimum that it reaches with its charge kept, either over less than 0.2 eV or, if that minimum is no hop away, by a way no higher than its lowest hop. The film wasn't annealed about it. At −1 it's the ion N³⁻ at the chosen O's site, or within 2.5 Å of it. At 0 that N has one hole, and at +1 it's bonded to a neighbouring O, wherever the two then lie. A lone N with two holes, or one that is bonded to several O, wasn't searched. A single hole counts as trapped if two atoms have at least 0.45 of its spin in r²SCAN, by Hirshfeld's moments. r²SCAN tends to spread a hole, and to distort the film too little about it. It may find none where a hybrid would, and the hybrids' single points may bind one too weakly. That, or a missed form, would make the correlation energy U too low. A formation energy has the Fermi level at the same method's conduction edge, counts N from ½N₂ and O from ½O₂ at rest, and has Kumagai and Oba's correction for a charge's images. A level (q/q′) is the Fermi level at which those charges' lowest forms tie. Unless they say otherwise, levels are counted from the same method's conduction edge in the perfect cell, with its atoms at rest, so a positive one is in the band. The valence edge is that cell's highest filled level, and a level under it means that the holes would rather be in the band. Two charges' forms may lie at different places, and what is calculated from both then includes the energy of that move. The edges are from a 2×2×2 mesh through Γ. Electrons that spread over more than a quarter of the atoms are the band's, and give no value. Atoms' charges and spins, lengths and harmonic wavenumbers are r²SCAN's, the last with all but the defect's own atoms held. A free energy adds the ideal gases, those atoms' modes and an O₂'s spin states, less the chosen O's three modes for each O of the film that those atoms include or replace, and no other change in the film's vibrations or edges. To see whether the glass itself had relaxed, each of r²SCAN's forms was undone and relaxed, which can miss a gain. A form one hop away wasn't, and may include one. It's the end of a hop that was recorded, and others may end lower. In, Ga and Zn count as bonded to O, F or N within 2.65, 2.35 and 2.5 Å, and to Cl within 0.35 more. Two anions are bonded within 2.1 Å, or 2.3 with Cl. A metal's count of O leaves out an added O₂. Its bond to O is broken or made if it passes that length by 0.15 Å on both sides. Coordinates are in Å from the middle of the defect's anions, or from the O that has most of a lone hole, as are a form's distances to the chosen site and to other forms. The film's change leaves out any atom that is added or taken out, with its bonds.", "film's_making": "The film is modelled by 8 cubic, periodic and stoichiometric cells of 174 atoms, with no surface and no hydrogen of their own. A learned potential cooled each from a melt, at 10 K/ps from 1,900 to 700 K, at no pressure. r²SCAN relaxed the cells to zero pressure, though a cube keeps a shear stress of about 1 GPa, and aged them: it put a vacancy (neutral, and +2) or a proton at each O, or a hydride beside each metal atom, relaxed, undid that and relaxed again, and kept any form that was over 0.04 eV lower with no O–O or metal–metal bond. A wider search can still find lower ones. A sputtered or ALD film isn't made so, and its structure may differ.", "known_errors": "At 30 sites of ten such defects in three compositions, r²SCAN's search was repeated with up to twice the starts and other random shakes. Of their 55 forms, 51 kept their energy within 0.05 eV. The other four differed by 0.3 to 0.5 eV (20 to 35% of r²SCAN's mean gap), two each way, so a search can miss a lower form. In cells four times as large, relaxed again in r²SCAN at the lower cutoff and with no new search, 55 formation energies moved by 0.13 eV, and 39 levels by 0.12 (root mean squares; both about 9% of that gap). Those of charged added O, of two holes and of two trapped electrons moved by up to 0.5. At the same structures, 16 r²SCAN levels differed in VASP by 0.04 eV, and 47 formation energies by 0.08 (root mean squares; 3 and 6% of that gap). From each method's conduction edge, 27 two-electron levels of added O, and of N, F or Cl in an O's place, lay on average 0.60 eV higher in r²SCAN than in the RPA with G₀W₀'s edge, and 0.42 higher in HSE06 (20 and 14% of G₀W₀'s gap). DD-PBE0's and HISS's differed from the RPA's by 2 and 4% of it (root mean squares).", "lab_check": "No energy or level of this defect in an amorphous film was compared with a measurement, so those and their trends with composition are unchecked. In crystals, the enthalpies of making Zn₃N₂, GaN and InN from their metals' oxides and N₂, with O₂ given off, were compared with measured ones, at 298 K and with r²SCAN's harmonic modes. HSE06's were 8% too low (0.39 eV for each N; a root mean square), which misses our bar of 0.2 eV, DD-PBE0's 8%, r²SCAN's 6% and HISS's 3%. HSE06's changes between metals were off by 22% of the measured changes, within our bar of 50%. In crystalline ZnO, the (0/−1) level's depth under the conduction edge was compared with a measured optical threshold. HSE06's was 45% too shallow (0.95 eV), which misses our bar of 0.3 eV, r²SCAN's 72%, DD-PBE0's 30% and HISS's 27%, though a threshold can overstate a level's depth. There HSE06 puts most of the neutral form's hole on N, as is observed. The level's change between oxides is unchecked. HSE06's gap of amorphous InGaZnO₄ is 21% under measured ones, and DD-PBE0's and HISS's are 8 to 9% over.", "cell": {"atoms": "In24 Ga36 Zn12 O102", "side_Å": 12.98, "film's_density_g/cm³": 5.81}, "site": "cell 2, site 93 (InGa2), an O that was chosen at random, apart from its cell's others", "that_O_in_the_perfect_film": {"its_metals_(and_how_many_O_each_has)": "Ga at 1.85 Å (5 O), Ga at 2.02 Å (5 O), In at 2.09 Å (6 O)", "Bader_charge_e": -1.29, "electron's_potential_energy_over_the_mean_at_O_eV": 0.72, "atoms_within_3.5_Å_of_it_xyz": "O 0.00 0.00 0.00; Ga -0.20 -0.24 1.83; Ga -0.71 -1.09 -1.54; In -0.44 1.90 -0.75; O -0.32 0.52 -2.48; O -1.79 0.90 1.95; O 1.20 -1.68 1.93; O -2.41 -1.29 -0.82; O -0.14 -2.78 -1.06; O 1.11 0.85 2.67; O -2.54 1.85 -0.79; O 3.31 -0.01 0.44; O -0.19 3.20 0.97; O 1.70 2.60 -1.28; Ga 2.67 -0.52 2.12"}, "cell's_gap_eV": {"r²SCAN": 1.59, "HSE06": 2.67, "DD-PBE0": 3.68, "HISS": 3.64, "HSE06, relaxed": 2.68}, "calculated_static_permittivity_in_the_correction": 12.9, "charges": [{"charge": "+1", "starting_structures": "33", "it_is": "N bonded to an O", "bonds": ["O–N at 1.509 Å"], "its_anions": [{"atom": "O", "its_metals_(and_how_many_O_each_has)": "In at 2.12 Å (6 O), In at 2.13 Å (6 O)", "Bader_charge_e": -0.91}, {"atom": "N", "its_metals_(and_how_many_O_each_has)": "Ga at 1.86 Å (3 O), In at 2.15 Å (5 O)", "Bader_charge_e": -0.85}], "from_the_chosen_site_Å": 2.16, "film's_change": {"furthest_move": "O by 0.68 Å", "move_over_0.5_Å": "1 O", "bonds_broken": "1 In–O, 2 Ga–O and 1 Zn–O", "bonds_made": "1 In–O"}, "atoms_within_3.5_Å_xyz": "O -0.45 0.35 0.50; N 0.45 -0.35 -0.50; Ga 1.61 -1.05 0.76; In 1.06 1.19 -1.87; In -1.36 -0.85 2.00; In -0.59 2.43 0.85; O 0.56 -1.79 2.13; O -0.98 1.18 -2.42; O 1.33 2.64 -0.26; O 2.50 0.32 1.61; Ga -1.84 -0.43 -2.31; O -3.10 -0.50 -0.94; O -0.98 -2.05 -2.45; O -1.87 -2.73 0.72; O -2.69 1.91 0.84", "its_own_atoms'_wavenumbers_cm⁻¹": [798, 721, 543, 388, 330, 192], "highest_filled_Kohn–Sham_level,_where_it's_over_the_valence_edge_and_lies_at_the_defect,_from_the_conduction_edge_eV": {"r²SCAN": -0.42, "HSE06": -1.34, "DD-PBE0": -2.33, "HISS": -2.19, "HSE06, relaxed": -1.26}, "formation_energy_eV": {"r²SCAN": 4.92, "HSE06": 4.99, "DD-PBE0": 5.42, "HISS": 5.41, "HSE06, relaxed": 5.02}, "of_which_the_images'_correction_in_r²SCAN_eV": 0.09, "to_add_for_a_free_energy_eV": {"against": "1 bar of N₂ and 0.2 bar of O₂", "100 °C": -0.07}}, {"charge": "0", "starting_structures": "8, of which 1 shared their charge with a band, or had no bond to hold it", "its_anions": [{"atom": "N", "its_metals_(and_how_many_O_each_has)": "Ga at 1.89 Å (4 O), Ga at 2.04 Å (4 O), In at 2.15 Å (5 O)", "Bader_charge_e": -1.12, "spin": 0.8}], "atoms_with_at_least_0.1_of_the_hole's_spin": [{"atom": "N", "its_metals_(and_how_many_O_each_has)": "Ga at 1.89 Å (4 O), Ga at 2.04 Å (4 O), In at 2.15 Å (5 O)", "Bader_charge_e": -1.12, "spin": 0.8, "is_the_defect's_own_atom": true}], "from_the_chosen_site_Å": 0.15, "film's_change": {"furthest_move": "O by 0.12 Å"}, "atoms_within_3.5_Å_xyz": "N 0.00 0.00 0.00; Ga -0.08 -0.18 1.88; Ga -0.61 -1.05 -1.63; In -0.31 1.98 -0.77; O -0.20 0.59 -2.55; O -2.32 -1.21 -0.88; O -1.67 0.99 1.97; O 1.35 -1.61 1.97; O -0.08 -2.77 -1.16; O 1.24 0.93 2.68; O -2.42 1.93 -0.80; O 3.35 0.08 0.39; Zn -1.47 -3.06 0.19; O -0.06 3.29 0.96; Ga -3.32 0.33 -0.90", "formation_energy_eV": {"r²SCAN": 4.53, "HSE06": 4.58, "DD-PBE0": 4.59, "HISS": 4.65, "HSE06, relaxed": 4.58}}, {"charge": "−1", "starting_structures": "25", "it_is": "a nitride ion", "its_anions": [{"atom": "N", "its_metals_(and_how_many_O_each_has)": "Ga at 1.90 Å (3 O), Ga at 1.90 Å (4 O), Zn at 2.05 Å (3 O), In at 2.10 Å (4 O)", "Bader_charge_e": -1.56}], "from_the_chosen_site_Å": 0.54, "film's_change": {"furthest_move": "O by 1.23 Å", "move_over_0.5_Å": "3 O, 2 Zn and 2 Ga", "bonds_broken": "2 In–O, 1 Ga–O and 3 Zn–O", "bonds_made": "2 In–O, 1 Ga–O and 1 Zn–O"}, "atoms_within_3.5_Å_xyz": "N 0.00 0.00 0.00; Ga -0.76 -1.28 -1.17; Ga -0.60 -0.28 1.78; Zn 1.80 0.97 0.04; In -0.94 1.73 -0.73; O -0.67 -0.24 -2.70; O 0.75 0.60 2.72; O -2.22 0.73 1.81; O 1.32 2.26 -1.39; O 0.83 -2.12 1.96; O -2.57 -1.55 -0.72; O 3.05 -0.35 0.53; O -0.63 2.99 1.02; O -0.46 -3.07 -1.14; In 1.13 0.87 -3.03; Ga 2.34 -0.99 2.18; O -2.96 1.45 -1.07", "its_own_atoms'_wavenumbers_cm⁻¹": [687, 609, 516], "highest_filled_Kohn–Sham_level,_where_it's_over_the_valence_edge_and_lies_at_the_defect,_from_the_conduction_edge_eV": {"r²SCAN": -1.17, "HSE06": -2.18, "DD-PBE0": -3.17, "HISS": -3.02, "HSE06, relaxed": -2.25}, "formation_energy_eV": {"r²SCAN": 4.12, "HSE06": 3.84, "DD-PBE0": 3.44, "HISS": 3.66, "HSE06, relaxed": 3.81}, "of_which_the_images'_correction_in_r²SCAN_eV": 0.09, "to_add_for_a_free_energy_eV": {"against": "1 bar of N₂ and 0.2 bar of O₂"}}], "between_the_charges'_forms_in_r²SCAN_Å": {"+1 and 0": 2.1, "+1 and −1": 2.3, "0 and −1": 0.7}, "levels_from_the_conduction_edge_eV": {"(+1/−1)": {"r²SCAN": -0.4, "HSE06": -0.58, "DD-PBE0": -0.99, "HISS": -0.87, "HSE06, relaxed": -0.6}, "(+1/0)": {"r²SCAN": -0.39, "HSE06": -0.41, "DD-PBE0": -0.84, "HISS": -0.76, "HSE06, relaxed": -0.44}, "(0/−1)": {"r²SCAN": -0.42, "HSE06": -0.74, "DD-PBE0": -1.15, "HISS": -0.99, "HSE06, relaxed": -0.77}}, "those_levels_over_the_valence_edge_eV": {"(+1/−1)": {"r²SCAN": 1.19, "HSE06": 2.09, "DD-PBE0": 2.69, "HISS": 2.76, "HSE06, relaxed": 2.08}, "(+1/0)": {"r²SCAN": 1.2, "HSE06": 2.26, "DD-PBE0": 2.85, "HISS": 2.88, "HSE06, relaxed": 2.25}, "(0/−1)": {"r²SCAN": 1.17, "HSE06": 1.92, "DD-PBE0": 2.54, "HISS": 2.64, "HSE06, relaxed": 1.91}}, "correlation_energy_U,_the_second_electron's_level_less_the_first's_eV": {"r²SCAN": -0.03, "HSE06": -0.33, "DD-PBE0": -0.31, "HISS": -0.24, "HSE06, relaxed": -0.33}, "stablest_of_these_charges_at_the_conduction_edge,_before_any_hop": {"r²SCAN": "−1", "HSE06": "−1", "DD-PBE0": "−1", "HISS": "−1", "HSE06, relaxed": "−1"}, "those_methods_agree_on_it": true, "formation_energy_of_this_site's_bare_vacancy,_before_any_settling_elsewhere,_by_charge_eV": {"+2": {"r²SCAN": 2.38, "HSE06": 2.56, "DD-PBE0": 3.45, "HISS": 3.51, "HSE06, relaxed": 2.63}, "0": {"r²SCAN": 3.1, "HSE06": 2.88, "DD-PBE0": 2.94, "HISS": 3.22, "HSE06, relaxed": 2.88}}, "energy_of_filling_it_from_½N₂,_with_electrons_at_the_conduction_edge_eV": {"from charge 0 to −1": {"r²SCAN": 1.02, "HSE06": 0.96, "DD-PBE0": 0.49, "HISS": 0.43, "HSE06, relaxed": 0.94}, "from charge +2 to −1": {"r²SCAN": 1.74, "HSE06": 1.28, "DD-PBE0": -0.01, "HISS": 0.15, "HSE06, relaxed": 1.19}}, "notes": ["At charge −1, the film doesn't go back once the defect is undone, but in r²SCAN stays 0.13 eV over where it began."], "note_on_the_runs": "A run of rough relaxations has up to four, with the time of all and the steps of the longest.", "run_times": ["rough r²SCAN relaxations of a search, in our DFT code, 34 runs (174 atoms): 63 to 3,163 s each on 4 vCPUs (AMD EPYC, Intel Xeon).", "relaxations with a learned potential, and not DFT, 2 runs (174 atoms): 7 s each on one shared H100.", "r²SCAN relaxation and single point, in our DFT code, 5 runs (174 atoms): 183 to 798 s each on 8 vCPUs (AMD EPYC, Intel Xeon).", "single points in HSE06, DD-PBE0, HISS, with the search for lower states, in our DFT code, 3 runs (174 atoms): 58 to 92 s each on one H100.", "HSE06 relaxation and single point, in our DFT code, 3 runs (174 atoms): 25 to 43 s each on one H100.", "r²SCAN force constants by finite differences, in our DFT code, 3 runs (174 atoms): 198 to 719 s each on 8 vCPUs (AMD EPYC, Intel Xeon).", "the molecule N₂ in each method, with its modes, in our DFT code (2 atoms): 356 s on 8 vCPUs (Intel Xeon).", "the molecule O₂ in each method, in our DFT code (2 atoms): 42 s on one H200.", "single points in HSE06, DD-PBE0, HISS, with the search for lower states, in our DFT code (174 atoms): 1,868 s on 16 vCPUs (Intel Xeon).", "HSE06 relaxation and single point, in our DFT code (174 atoms): 1,232 s on 16 vCPUs (Intel Xeon).", "single points in r²SCAN, HSE06, DD-PBE0, HISS, with the search for lower states, in our DFT code (174 atoms): 2,889 s on 32 vCPUs (AMD EPYC).", "single points in HSE06, with the search for lower states, in our DFT code (174 atoms): 39 s on one H100."]}